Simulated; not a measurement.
{"formula": "Ac6UO12", "space_group": "R-3", "property": "refractive index and optical absorption", "method": {"name": "r²SCAN by independent particles, moved to HSE06's gap, without excitons, local fields, phonons or spin–orbit coupling", "program": "dft", "known_error": "In our tests on 54 crystals with direct gaps over 1.2 eV, it missed the refractive index measured below the gap by 3% on average, while Abbe numbers were about a quarter too high, and absorption near the edge was often only half the measured."}, "notes": ["With an empty 5f shell, the real absorption can begin far under HSE06's gap. UO₃'s begins about 1 eV under it (Wei et al., Chem. Sci. 16, 6744, 2025), and uranyl salts absorb from 2.5 eV (Skrodzki et al., Sci. Rep. 8, 11629, 2018), though our HSE06 gives UO₂F₂ a gap of 5.0 eV. If p, d or f levels of uranium form a band edge, spin–orbit coupling mixes them, which can brighten a weak or forbidden transition, though not one that parity forbids. r²SCAN misplaces the f levels of uranium, so the transitions from or to them are unreliable.", "The onsets share the error of HSE06's gap. In our three tests on gaps that end in an empty f level, HSE06 without spin–orbit coupling lay 0 to 1.1 eV above the measured optical gap.", "Coordinates of k are in the reciprocal axes of the conventional cell.", "The remaining notes are on the crystal's structure and ground state.", "Where empty 5f levels set the gap, that in r²SCAN can be far narrower than a hybrid functional's, and we haven't tested it against measurement.", "With spin–orbit coupling a gap in r²SCAN is usually too narrow, so it needn't be nearer the real one than the gap without."], "caution": "Some of these results are doubtful; see the notes after them.", "values": {"refractive_index_at_long_wavelengths": 1.95, "electronic_permittivity": 3.8, "refractive_index_at_589_nm": 1.99, "refractive_index_at_589_nm_by_polarisation": {"across c": 2.0, "along c": 1.96}, "birefringence_at_long_wavelengths": 0.033, "birefringence_at_589_nm": 0.035, "abbe_number": 37, "onset_of_direct_absorption_at_1_per_μm_eV": 4.32, "onset_above_band_gap_eV": 0.72, "onset_of_direct_absorption_at_10_per_μm_eV": 4.91, "direct_absorption_at_589_nm_per_μm": 0, "efficiency_of_an_ideal_solar_cell_0.5_μm_thick_by_direct_absorption_percent": 0.2}, "structure": {"cell": {"a": 10.814, "c": 10.315}, "sites": [["Ac", "18f", 0.0455, 0.2533, 0.6486], ["U", "3a", 0, 0, 0], ["O", "18f", 0.0376, 0.2269, 0.4041], ["O", "18f", 0.0403, 0.1842, 0.8957]], "relaxed_in": "r²SCAN", "starting_structure": "a calculated one from the Alexandria database"}, "ground_state": {"method": "r²SCAN", "program": "dft", "energy_above_hull_meV_per_atom": 0, "magnetic_order": "none"}, "notes_on_the_results": {"notes": ["Every transition is moved up by 1.53 eV, which makes the least direct gap 3.61 eV, as in HSE06. That is also its band gap, to within 0.02 eV.", "The transition across r²SCAN's least direct gap, at a point near k = (0.17, 0.5, 0.57), is forbidden or nearly so: its Kane energy 2|p|²/m is under 0.01 eV. No transition at that point up to 3.0 eV higher has a mean Kane energy of 1 eV.", "Direct absorption that is under 1 per μm, but can still matter in a thick piece, begins at the least direct gap of 3.61 eV.", "The polarisations' onsets lie close together: their spread, from where one reaches 1 per μm to where all do, is 0.03 eV.", "Up to 11 eV, the mean ε₂, smoothed by 0.1 eV, has peaks of 1.5 at 5.2 eV, 3.4 at 7.6 eV and 4.7 at 9.0 eV.", "Spin–orbit coupling, which is left out, narrows the least direct gap by 0.21 eV, and may move the onsets by as much."]}, "run_times": {"this_property": ["HSE06 single point with band energies (19 atoms, 3×3×3 k-mesh, bands at 5 k-points): 11 min on 32 vCPUs (Intel Xeon).", "r²SCAN single point with independent-particle optics, 2 runs (19 atoms, 54 k-points): 2.2 min (1 k-point for the optics, 114 empty bands) and 58 min (153 empty bands, k·p interpolation between the k-points) on 4 vCPUs (Intel Xeon).", "Together these used 9.7 vCPU-hours."]}}